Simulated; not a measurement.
{"formula": "C9H9N5O", "space_group": "P-1", "property": "band gap", "method": {"name": "HSE06, without phonons or spin–orbit coupling, but for the values that name the coupling", "program": "dft", "known_error": ""}, "notes": ["Coordinates of k are in the reciprocal axes of the conventional cell."], "values": {"band_gap_eV": 2.47, "gap_type": "direct", "valence_top_at": "zone-boundary point k = (0.5, 0.5, 0.5)", "conduction_bottom_at": "zone-boundary point k = (0.5, 0.5, 0.5)", "least_direct_gap_eV": 2.47, "band_gap_with_spin_orbit_eV": 2.47}, "structure": {"cell": {"a": 6.36, "b": 7.436, "c": 10.064, "alpha": 77.65, "beta": 81.09, "gamma": 69.91}, "sites": [["C", "2i", 0.0388, 0.2037, 0.3938], ["C", "2i", 0.0529, 0.0947, 0.1832], ["C", "2i", 0.0716, 0.8193, 0.7079], ["C", "2i", 0.0637, 0.6094, 0.1683], ["C", "2i", 0.136, 0.6235, 0.2938], ["C", "2i", 0.2734, 0.1381, 0.3877], ["C", "2i", 0.2865, 0.028, 0.1763], ["C", "2i", 0.3815, 0.5597, 0.2745], ["C", "2i", 0.3953, 0.0488, 0.2793], ["H", "2i", 0.0338, 0.9219, 0.8959], ["H", "2i", 0.1787, 0.3747, 0.945], ["H", "2i", 0.2536, 0.7693, 0.7002], ["H", "2i", 0.2642, 0.3496, 0.7779], ["H", "2i", 0.2645, 0.6498, 0.5032], ["H", "2i", 0.3561, 0.158, 0.4673], ["H", "2i", 0.3835, 0.958, 0.0921], ["H", "2i", 0.4173, 0.5317, 0.9043], ["H", "2i", 0.4225, 1.0061, 0.7249], ["O", "2i", 0.4832, 0.443, 0.647], ["N", "2i", 0.0026, 0.6983, 0.3945], ["N", "2i", 0.0933, 0.708, 0.4989], ["N", "2i", 0.1528, 0.3337, 0.8604], ["N", "2i", 0.2377, 0.5426, 0.0821], ["N", "2i", 0.4292, 0.5117, 0.1491]], "relaxed_in": "r²SCAN+rVV10", "starting_structure": "a measured one from the Crystallography Open Database"}, "ground_state": {"method": "r²SCAN+rVV10", "program": "dft", "energy_above_hull_meV_per_atom": 243, "band_gap_eV": 1.7, "magnetic_order": "none"}, "notes_on_the_results": {"notes": ["Spin–orbit coupling doesn't change the gap in r²SCAN on this structure, and so is taken not to change HSE06's."]}, "run_times": {"this_property": ["HSE06 single point with band energies (48 atoms, 24 k-points, bands at 4 k-points): 23 s on 32 vCPUs (Intel Xeon).", "r²SCAN single point, 2 runs (48 atoms): 10 s (24 k-points) and 21 s (90 k-points) on 16 vCPUs (Intel Xeon).", "r²SCAN single point with band energies, 3 runs (48 atoms, 24 k-points): from 9 s (bands at 30 k-points) to 10 s (bands at 24 k-points) on 16 vCPUs, summing to 29 s.", "r²SCAN+SOC single point with band energies (48 atoms, 24 k-points, with a search for the band edges over many further k-points): 34 s on 16 vCPUs (Intel Xeon).", "Together these used 37 vCPU-minutes.", "Of these, the runs added for a study of the band edges with spin–orbit coupling (methods run: r²SCAN, r²SCAN+SOC) used 25 vCPU-minutes.", "A calculation may also rest on runs that weren't added for it."]}}